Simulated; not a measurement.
{"film": "amorphous Ga–Zn oxide (Ga:Zn = 1:5)", "defect": "one added O", "series": "Added O atoms in amorphous Ga–Zn oxide (Ga:Zn = 1:5), from site to site", "method": "Plane-wave PAW DFT in our DFT code, at the one k-point (¼, ¼, ¼) and at the film's own fixed lattice. r²SCAN found the structures, with the middle of a smooth cutoff at 330 eV in the searches and then at 540 eV. HSE06, DD-PBE0 and HISS are single points at those structures, at 510 eV. DD-PBE0 has 1/ε∞ = 0.288 of exact exchange, by the film's calculated ε∞, and HISS is a double range-separated hybrid. An even number of electrons was relaxed without spin, and then tested for a lower magnetic state in r²SCAN, but in the hybrids only at a peroxide's saddles with a narrow gap. \"HSE06, relaxed\" is no single point, but has each structure converged again in HSE06. At each charge DFT relaxed starting structures about the site. Where a first round of those gave a form of the wanted sort, with an even number of electrons, a learned potential proposed more. The lowest form of that sort was taken, which needn't be the lowest in the cell. Where hops were searched, it then settled, step by step, into any lower minimum that it reaches with its charge kept, either over less than 0.2 eV or, if that minimum is no hop away, by a way no higher than its lowest hop. The film wasn't annealed about it. At −2 the added O is an oxide ion like the rest, and is taken to be the one that is left over when all O are matched to the perfect film's sites by the least movement. At 0 two O are bonded, as a peroxide. The first starts lay within about 3.5 Å of the chosen O, and were followed wherever they relaxed to. The charge −1, which has one hole within 4.2 Å of the added O, was searched from their forms. A single hole counts as trapped if two atoms have at least 0.45 of its spin in r²SCAN, by Hirshfeld's moments. r²SCAN tends to spread a hole, and to distort the film too little about it. It may find none where a hybrid would, and the hybrids' single points may bind one too weakly. That, or a missed form, would make the correlation energy U too low. So a hole was also relaxed in HSE06 directly, with the metals pushed back from one O near the defect, and the spin set there. It began from r²SCAN's lowest minimum, or from the form with no hole, and r²SCAN's starts may include its result. In \"HSE06, relaxed\", levels and comparisons between sites take the lower of the two forms, unless that hole went over 4.2 Å away. Where it's over 0.1 eV the lower, those comparisons leave out the other methods' values that involve this charge, as a film's means always do. They leave out those values in every method where HSE06's hole didn't stay at the defect, and r²SCAN's lies over 0.2 eV above one that spread or went elsewhere. A formation energy has the Fermi level at the same method's conduction edge, counts O from ½O₂ at rest, and has Kumagai and Oba's correction for a charge's images. A level (q/q′) is the Fermi level at which those charges' lowest forms tie. Unless they say otherwise, levels are counted from the same method's conduction edge in the perfect cell, with its atoms at rest, so a positive one is in the band. The valence edge is that cell's highest filled level, and a level under it means that the holes would rather be in the band. Two charges' forms may lie at different places, and what is calculated from both then includes the energy of that move. The edges are from a 2×2×2 mesh through Γ. Electrons that spread over more than a quarter of the atoms are the band's, and give no value. Atoms' charges and spins, lengths and harmonic wavenumbers are r²SCAN's, the last with all but the defect's own atoms held. A free energy adds the ideal gases, those atoms' modes and an O₂'s spin states, less the chosen O's three modes for each O of the film that those atoms include or replace, and no other change in the film's vibrations or edges. To see whether the glass itself had relaxed, each of r²SCAN's forms was undone and relaxed, which can miss a gain. A form one hop away wasn't, and may include one. It's the end of a hop that was recorded, and others may end lower. In, Ga and Zn count as bonded to O, F or N within 2.65, 2.35 and 2.5 Å, and to Cl within 0.35 more. Two anions are bonded within 2.1 Å, or 2.3 with Cl. A metal's count of O leaves out an added O₂. Its bond to O is broken or made if it passes that length by 0.15 Å on both sides. Coordinates are in Å from the middle of the defect's anions, or from the O that has most of a lone hole, as are a form's distances to the chosen site and to other forms. The film's change leaves out any atom that is added or taken out, with its bonds.", "film's_making": "The film is modelled by 7 cubic, periodic and stoichiometric cells of 150 atoms, with no surface and no hydrogen of their own. A learned potential cooled each from a melt, at 30 K/ps from 1,900 to 700 K, at no pressure. Most compositions were cooled more slowly, but those like this one then tend to crystallise. 1 more of this film's cells was dropped for beginning to crystallise. r²SCAN relaxed the cells to zero pressure, though a cube keeps a shear stress of about 1 GPa, and aged them: it put a vacancy (neutral, and +2) or a proton at each O, or a hydride beside each metal atom, relaxed, undid that and relaxed again, and kept any form that was over 0.04 eV lower with no O–O or metal–metal bond. A wider search can still find lower ones. A sputtered or ALD film isn't made so, and its structure may differ.", "known_errors": "At 30 sites of ten such defects in three compositions, r²SCAN's search was repeated with up to twice the starts and other random shakes. Of their 55 forms, 51 kept their energy within 0.05 eV. The other four differed by 0.3 to 0.5 eV (20 to 35% of r²SCAN's mean gap), two each way, so a search can miss a lower form. In cells four times as large, relaxed again in r²SCAN at the lower cutoff and with no new search, 55 formation energies moved by 0.13 eV, and 39 levels by 0.12 (root mean squares; both about 9% of that gap). Those of charged added O, of two holes and of two trapped electrons moved by up to 0.5. At the same structures, 16 r²SCAN levels differed in VASP by 0.04 eV, and 47 formation energies by 0.08 (root mean squares; 3 and 6% of that gap). From each method's conduction edge, 27 two-electron levels of added O, and of N, F or Cl in an O's place, lay on average 0.60 eV higher in r²SCAN than in the RPA with G₀W₀'s edge, and 0.42 higher in HSE06 (20 and 14% of G₀W₀'s gap). DD-PBE0's and HISS's differed from the RPA's by 2 and 4% of it (root mean squares).", "lab_check": "No energy or level of this defect in an amorphous film was compared with a measurement, so those and their trends with composition are unchecked. We found no sound measured energy of a peroxide of In, Ga or Zn. In crystals, the enthalpies of making Li₂O₂, SrO₂ and BaO₂ from their metals' oxides and O₂ were compared with measured ones, at 298 K and with r²SCAN's harmonic modes. HSE06's were too high by 0.29 eV for each added O (a root mean square; 49% of their size), which misses our bar of 0.2 eV, DD-PBE0's by 49%, HISS's by 41% and r²SCAN's by 27%. HSE06's changes between metals were off by 17% of the measured changes, within our bar of 50%. HSE06's gap of amorphous InGaZnO₄ is 21% under measured ones, and DD-PBE0's and HISS's are 8 to 9% over.", "cell": {"atoms": "Ga12 Zn60 O78", "side_Å": 12.29, "film's_density_g/cm³": 5.27}, "site": "cell 7, site 131, an O that was chosen at random, apart from its cell's others", "cell's_gap_eV": {"r²SCAN": 1.29, "HSE06": 2.47, "DD-PBE0": 3.54, "HISS": 3.37, "HSE06, relaxed": 2.52}, "calculated_static_permittivity_in_the_correction": 11.1, "charges": [{"charge": "0", "starting_structures": "42", "it_is": "a peroxide ion", "bonds": ["O–O at 1.491 Å"], "its_anions": [{"atom": "O", "its_metals_(and_how_many_O_each_has)": "Zn at 1.90 Å (4 O), Zn at 1.97 Å (4 O)", "Bader_charge_e": -0.7}, {"atom": "O", "its_metals_(and_how_many_O_each_has)": "Zn at 2.07 Å (4 O), Zn at 2.08 Å (4 O)", "Bader_charge_e": -0.71}], "from_the_chosen_site_Å": 3.04, "film's_change": {"furthest_move": "O by 1.15 Å", "move_over_0.5_Å": "1 O and 1 Zn", "bonds_broken": "3 Zn–O"}, "atoms_within_3.5_Å_xyz": "O -0.56 0.16 0.46; O 0.56 -0.16 -0.46; Zn 0.22 1.70 1.25; Zn -1.27 -1.32 1.55; Zn 0.72 1.41 -1.82; Zn 0.66 -2.21 -0.77; O -1.12 -2.52 -0.13; Ga 2.85 0.58 -0.15; O 2.14 1.57 1.25; O 0.09 2.89 -0.58; Zn -3.06 0.65 -0.24; O 2.44 0.48 -1.96; O 1.21 -1.71 2.44; O -2.67 -0.20 -1.91; O -2.93 -0.14 1.59", "its_own_atoms'_wavenumbers_cm⁻¹": [827, 577, 426, 335, 321, 188], "formation_energy_eV": {"r²SCAN": 0.66, "HSE06": 0.83, "DD-PBE0": 0.82, "HISS": 0.76, "HSE06, relaxed": 0.82}, "to_add_for_a_free_energy_eV": {"against": "0.2 bar of O₂"}}, {"charge": "−1", "starting_structures": "10, of which 10 spread the hole over many atoms", "no_form_in_r²SCAN": "r²SCAN found none here.", "the_hole_as_it_relaxed_in_HSE06_directly,_with_that_method's_lengths_and_spins": {"its_anions": [{"atom": "O", "its_metals_(and_how_many_O_each_has)": "Zn at 2.06 Å (4 O), Ga at 2.10 Å (5 O), Ga at 2.11 Å (5 O), Zn at 2.18 Å (4 O)", "spin": 0.59}], "atoms_with_at_least_0.1_of_the_hole's_spin": [{"atom": "O", "its_metals_(and_how_many_O_each_has)": "Zn at 2.06 Å (4 O), Ga at 2.10 Å (5 O), Ga at 2.11 Å (5 O), Zn at 2.18 Å (4 O)", "spin": 0.59, "is_the_defect's_own_atom": true}, {"atom": "O", "its_metals_(and_how_many_O_each_has)": "Ga at 1.88 Å (5 O), Ga at 1.88 Å (4 O), Zn at 1.93 Å (4 O)", "spin": 0.3, "from_the_first_Å": 2.26, "is_the_defect's_own_atom": false}], "from_the_chosen_site_Å": 1.67, "from_the_other_charges'_forms_Å": {"0": 2.5, "−2": 0.1}, "film's_change": {"furthest_move": "O by 1.30 Å", "move_over_0.5_Å": "1 O, 1 Ga and 1 Zn", "bonds_broken": "1 Ga–O and 2 Zn–O", "bonds_made": "1 Ga–O and 1 Zn–O"}, "formation_energy_eV": {"HSE06, relaxed": 0.31}, "notes": ["This is from a second start. From the first, which isn't counted, the hole went to an O 6.0 Å away, where it lies 0.18 eV lower."]}}, {"charge": "−2", "starting_structures": "48", "it_is": "an oxide ion", "its_anions": [{"atom": "O", "its_metals_(and_how_many_O_each_has)": "Ga at 1.94 Å (5 O), Zn at 1.96 Å (4 O), Ga at 1.99 Å (5 O), Zn at 2.08 Å (4 O)", "Bader_charge_e": -1.33}], "from_the_chosen_site_Å": 1.67, "film's_change": {"furthest_move": "O by 1.44 Å", "move_over_0.5_Å": "3 O, 1 Ga and 1 Zn", "bonds_broken": "1 Ga–O and 2 Zn–O", "bonds_made": "1 Ga–O"}, "atoms_within_3.5_Å_xyz": "O 0.00 0.00 0.00; Ga -0.07 1.94 -0.10; Zn -1.13 -1.28 -0.97; Ga 1.34 -1.42 0.40; Zn -0.99 -0.57 1.74; O 0.80 -1.16 2.17; O 1.59 1.94 -1.08; O 0.42 -2.57 -0.89; O -1.60 1.94 -1.12; O -2.15 -1.68 0.65; O -0.33 2.17 1.76; O 2.87 -0.51 -0.07; O -1.90 -0.55 -2.54; Ga 3.13 1.34 -0.25; Ga -1.54 1.24 -2.84", "its_own_atoms'_wavenumbers_cm⁻¹": [581, 470, 363], "formation_energy_eV": {"r²SCAN": -1.09, "HSE06": -1.4, "DD-PBE0": -2.34, "HISS": -2.42, "HSE06, relaxed": -1.43}, "of_which_the_images'_correction_in_r²SCAN_eV": 0.49, "to_add_for_a_free_energy_eV": {"against": "0.2 bar of O₂", "100 °C": 0.4}}], "between_the_charges'_forms_in_r²SCAN_Å": {"0 and −2": 2.5}, "levels_from_the_conduction_edge_eV": {"(0/−2)": {"r²SCAN": -0.87, "HSE06": -1.11, "DD-PBE0": -1.58, "HISS": -1.59, "HSE06, relaxed": -1.13}, "(0/−1)": {"HSE06, relaxed": -0.51}, "(−1/−2)": {"HSE06, relaxed": -1.74}}, "those_levels_over_the_valence_edge_eV": {"(0/−2)": {"r²SCAN": 0.41, "HSE06": 1.36, "DD-PBE0": 1.96, "HISS": 1.78, "HSE06, relaxed": 1.39}, "(0/−1)": {"HSE06, relaxed": 2.01}, "(−1/−2)": {"HSE06, relaxed": 0.77}}, "correlation_energy_U,_the_second_electron's_level_less_the_first's_eV": {"HSE06, relaxed": -1.24}, "stablest_of_these_charges_at_the_conduction_edge,_before_any_hop": {"r²SCAN": "−2", "HSE06": "−2", "DD-PBE0": "−2", "HISS": "−2", "HSE06, relaxed": "−2"}, "those_methods_agree_on_it": true, "note_on_the_runs": "A run of rough relaxations has up to four, with the time of all and the steps of the longest.", "run_times": ["rough r²SCAN relaxations of a search, in our DFT code, 37 runs (150 to 151 atoms): 72 to 1,851 s each on 4 vCPUs (AMD EPYC, Intel Xeon).", "relaxations with a learned potential, and not DFT, 2 runs (151 atoms): 5 s each on one shared H100.", "r²SCAN relaxation and single point, in our DFT code, 2 runs (151 atoms): 158 to 187 s each on 8 vCPUs (AMD EPYC).", "single points in HSE06, DD-PBE0, HISS, with the search for lower states, in our DFT code, 2 runs (151 atoms): 43 to 51 s each on one H100.", "HSE06 relaxation and single point, in our DFT code, 4 runs (151 atoms): 19 to 79 s each on one H100.", "r²SCAN force constants by finite differences, in our DFT code, 3 runs (150 to 151 atoms): 133 to 734 s each on 8 vCPUs (AMD EPYC, Intel Xeon).", "the molecule O₂ in each method, in our DFT code (2 atoms): 270 s on 8 vCPUs (AMD EPYC).", "rough r²SCAN relaxations of a search, in our DFT code (150 atoms): 8 s on one H200.", "r²SCAN relaxation and single point, in our DFT code (150 atoms): 10 s on one H200.", "single points in HSE06, DD-PBE0, HISS, with the search for lower states, in our DFT code (150 atoms): 32 s on one H200.", "HSE06 relaxation and single point, in our DFT code (150 atoms): 17 s on one H200.", "single points in r²SCAN, HSE06, DD-PBE0, HISS, with the search for lower states, in our DFT code (150 atoms): 103 s on one H200.", "single points in HSE06, with the search for lower states, in our DFT code (150 atoms): 28 s on one H200."]}